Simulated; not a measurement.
{"formula": "CaAg3Te3", "space_group": "R-3", "property": "band gap", "method": {"name": "HSE06, without phonons or spin–orbit coupling, but for the values that name the coupling", "program": "dft", "known_error": "In our tests HSE06 closed several narrow gaps, of up to 0.3 eV, and an optical one of 0.75 eV. A zero can also be false where the real crystal has a lower symmetry."}, "notes": ["The calculation keeps the crystal's symmetry, so it could miss a gap that needs orbitals or charges to order, or atoms to pair."], "values": {"band_gap_eV": 0.0, "band_gap_with_spin_orbit_eV": 0.0}, "structure": {"cell": {"a": 7.736, "c": 22.197}, "sites": [["Ag", "18f", -0.0004, 0.3541, 0.129], ["Ca", "6c", 0, 0, 0.3336], ["Te", "18f", 0.0003, 0.3172, 0.9234]], "relaxed_in": "r²SCAN+rVV10", "starting_structure": "a calculated one from the Alexandria database"}, "ground_state": {"method": "r²SCAN+rVV10", "program": "dft", "energy_above_hull_meV_per_atom": 71, "band_gap_eV": 0.0, "band_gap_with_spin_orbit_eV": 0.0, "magnetic_order": "none"}, "notes_on_the_results": {"notes": ["When HSE06 is made self-consistent with spin–orbit coupling, there is still no gap."]}, "run_times": {"this_property": ["HSE06 single point with band energies (14 atoms, 50 k-points, bands at 4 k-points): 1.9 min on 16 vCPUs (Intel Xeon).", "HSE06 single point (14 atoms, 50 k-points): 57 s on 16 vCPUs (Intel Xeon).", "r²SCAN+SOC single point with band energies (14 atoms, 81 k-points, with a search for the band edges over many further k-points): 50 s on 16 vCPUs (Intel Xeon).", "HSE06+SOC single point with band energies (14 atoms, 50 k-points, bands at 2 k-points): 17 min on 16 vCPUs (Intel Xeon).", "r²SCAN single point (14 atoms, 25 k-points): 10 s on 4 vCPUs (Intel Xeon).", "r²SCAN single point (14 atoms, 245 k-points): 30 s on 16 vCPUs (Intel Xeon).", "r²SCAN single point with band energies (14 atoms, 5×5×5 k-mesh, bands at 112 k-points): 31 s on 16 vCPUs (Intel Xeon).", "Together these used 5.9 vCPU-hours."]}}